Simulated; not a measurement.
{"formula": "CuGaO2", "space_group": "P6_3/mmc", "property": "lattice thermal conductivity", "of": {"temperature_K": 600}, "method": {"name": "the phonons' Boltzmann equation with three-phonon, four-phonon and isotope scattering, and wave-like tunnelling between branches, on forces from r²SCAN", "program": "The DFT code, phono3py 4.13 and FourPhonon 1.3, with our own scripts for the force constants", "known_error": "In our test of r²SCAN near 300 K on 44 crystals that are bonded in three dimensions, it lay typically 13% above single crystals' measured values and 50% above polycrystals', and one in ten was off by a factor of 2."}, "notes": ["The conductivity is a mean over directions, for the perfect lattice as it is at 0 K, whether or not that survives to this temperature.", "The force constants were fitted to the forces in 78 randomly displaced supercells, with Born charges found by perturbation theory with r²SCAN.", "The strongest bonds set the cubic forces' share, which says little of a loosely held atom.", "The carriers' medians are weighted by the heat that each mode carries, and that of the free path needn't be the product of the other two. These medians follow whichever modes still carry the heat, so more scattering can raise them.", "Branches are counted from the lowest at each wavevector.", "The phonons' mesh has 1,445 wavevectors, and a listed mode's share of the heat is that of all its equivalent wavevectors together. The modes nearest Γ also stand for the longer waves that the mesh misses, so their shares, and those of the lowest frequencies, depend on the mesh. The four-phonon rates are sampled at random, so the lifetime and share of a mode that is scattered mostly that way can be far off.", "Tunnelling between branches is in the conductivity, and is left out of the shares of the heat and of the medians.", "The crystal is taken as perfectly ordered, and any mixing of its elements on one kind of site, as in a solid solution, would usually lower the conductivity, and greatly if their masses differ widely.", "Wavevectors q are in the reciprocal axes of the conventional cell.", "The remaining notes are on the crystal's structure and ground state.", "r²SCAN puts Cu's and Ag's filled d levels too high, so such a compound's gap is typically 0.8 to 1.5 eV too narrow, and can close."], "caution": "Some of these results are doubtful; see the notes after them.", "values": {"conductivity_W_per_m_K": 13, "conductivity_by_axis_W_per_m_K": {"a": 10, "b": 10, "c": 19}, "isotopically_pure_conductivity_W_per_m_K": 13, "conductivity_in_100_nm_grains_W_per_m_K": 8.0, "conductivity_by_axis_within_one_100_nm_grain_W_per_m_K": {"a": 6.6, "b": 6.6, "c": 11}, "frequency_below_which_heat_is_carried_in_100_nm_grains_cm-1": {"50%": 122, "90%": 315}, "percent_of_heat_by_the_lowest_three_branches_in_100_nm_grains": 31, "lattice_thermal_diffusivity_mm2_per_s": 3.7, "isochoric_heat_capacity_MJ_per_m3_K": 3.53, "heat_carriers": {"median_free_path_nm": 53, "median_speed_km_per_s": 3.6, "median_lifetime_ps": 12, "percent_of_heat_capacity_that_carries_half_the_heat": 0.74}, "frequency_below_which_heat_is_carried_cm-1": {"50%": 69, "90%": 225}, "percent_of_heat_by_frequency_cm-1": {"0 to 50": 25, "50 to 100": 34, "100 to 150": 16, "150 to 200": 12, "200 to 250": 5, "250 to 300": 2, "300 to 350": 2, "over 350": 5}, "percent_of_heat_by_branch": {"1": 20, "2": 16, "3": 9, "4": 9, "5": 17, "6": 3, "7 to 24": 26}, "modes_that_carry_the_most_heat": [{"branch": 4, "at": "q = (1/17, 0, 1/5)", "equivalent_wavevectors": 12, "frequency_cm-1": 62, "speed_km_per_s": 7.0, "lifetime_ps": 25, "percent_of_heat": 5.8}, {"branch": 1, "at": "q = (1/17, 0, 0)", "equivalent_wavevectors": 6, "frequency_cm-1": 18, "speed_km_per_s": 2.4, "lifetime_ps": 310, "percent_of_heat": 5.5}, {"branch": 5, "at": "q = (0, 0, 1/5)", "equivalent_wavevectors": 2, "frequency_cm-1": 53, "speed_km_per_s": 9.0, "lifetime_ps": 64, "percent_of_heat": 4.0}, {"branch": 2, "at": "q = (1/17, 0, 1/5)", "equivalent_wavevectors": 12, "frequency_cm-1": 42, "speed_km_per_s": 4.1, "lifetime_ps": 47, "percent_of_heat": 3.9}, {"branch": 3, "at": "q = (1/17, 0, 0)", "equivalent_wavevectors": 6, "frequency_cm-1": 47, "speed_km_per_s": 5.7, "lifetime_ps": 33, "percent_of_heat": 3.2}, {"branch": 2, "at": "q = (1/17, 1/17, 1/5)", "equivalent_wavevectors": 12, "frequency_cm-1": 53, "speed_km_per_s": 4.9, "lifetime_ps": 30, "percent_of_heat": 2.8}, {"branch": 5, "at": "q = (1/17, 0, 2/5)", "equivalent_wavevectors": 12, "frequency_cm-1": 107, "speed_km_per_s": 8.3, "lifetime_ps": 9.1, "percent_of_heat": 2.3}, {"branch": 3, "at": "q = (1/17, 0, 2/5)", "equivalent_wavevectors": 12, "frequency_cm-1": 53, "speed_km_per_s": 4.6, "lifetime_ps": 29, "percent_of_heat": 2.2}], "heat_capacity_weighted_anharmonic_linewidth_percent_of_frequency": 3.5, "cubic_forces_at_classical_thermal_displacements_percent_of_harmonic": 24, "four_phonon_percent_of_heat_carrying_phonons_scattering": 16, "tunnelling_percent_of_conductivity": 2}, "structure": {"cell": {"a": 2.966, "c": 11.432}, "sites": [["Cu", "2c", "1/3", "2/3", 0.25], ["Ga", "2a", 0, 0, 0], ["O", "4f", "1/3", "2/3", 0.0882]], "relaxed_in": "r²SCAN", "starting_structure": "a calculated one from the Alexandria database"}, "ground_state": {"method": "r²SCAN", "program": "dft", "energy_above_hull_meV_per_atom": 0, "magnetic_order": "none"}, "notes_on_the_results": {"notes": ["The conductivity would be 24% higher without four-phonon scattering, and unchanged in the relaxation-time approximation.", "Our own correction for the longest sound waves, which phono3py's mesh samples poorly, gives 12% of the conductivity.", "The grains' walls are taken to scatter every phonon. The conductivity in grains includes 0.32 W/(m K) of tunnelling, which was calculated again with the walls' scattering added to the modes' widths. The values by axis within one grain include tunnelling.", "By the fitted force constants, the lowest optical mode at Γ is 55 cm⁻¹, moving the atoms mostly perpendicular to c, with 72% of its kinetic energy on Ga and 28% on O; and the lowest mode of the waves that double the cell, at A, is 34 cm⁻¹, moving the atoms mostly perpendicular to c, with 50% of its kinetic energy on Ga, 28% on Cu and 22% on O. Under 40 cm⁻¹ the fit can be off by tens of cm⁻¹, and can hide a weak instability. A mode can be low because its atoms are heavy, so these shares needn't show which atom is held most loosely.", "A separate calculation of its harmonic spectrum, by frozen waves, found no imaginary mode at its own wavevectors."]}, "run_times": {"this_property": ["Drawing of randomly displaced supercells: 1 s on 4 vCPUs (AMD EPYC).", "r²SCAN single point, 44 runs: from 11 s to 21 s (both of those: 40 atoms, 24 k-points) on 16 vCPUs (AMD EPYC), summing to 11 min.", "r²SCAN single point, 38 runs: from 22 s (24 atoms, 32 k-points) to 39 s (32 atoms, 24 k-points) on 4 vCPUs (AMD EPYC), summing to 19 min.", "r²SCAN DFPT permittivity and Born charges with their ground state (8 atoms, 243 k-points, further k-points of its own for the field's response): 27 s on 4 vCPUs (AMD EPYC).", "phono3py and FourPhonon, phonon Boltzmann transport with three-phonon scattering and randomly sampled four-phonon processes, after a fit of force constants to given forces (8 atoms, 1,445 three-phonon q-points): 4.9 min on 16 vCPUs (AMD EPYC).", "Together these used 5.6 vCPU-hours."]}}